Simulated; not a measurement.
{"formula": "CaFeSi2O6", "space_group": "P-1", "property": "relaxed structure and formation energy", "method": {"name": "r²SCAN+U (U = 2.5 eV on Fe)", "program": "dft", "known_error": "On oxides and halides with a U in our tests, it missed measured formation enthalpies by 0.03 eV per atom and volumes by 1% on average. Its competing phases and elements may have used any of our builds. Put on one zero, their energies agreed within 0.13 meV per atom in nine of ten, but about one magnetic run in fifty ended in another state."}, "notes": ["A learned potential took the relaxation's first steps, and DFT finished it. No distortion of lower symmetry was looked for, except any that an order of spins or orbitals brings, so the crystal may be unstable against one.", "The hull is built from a list of measured and predicted phases of these elements, in the same method. Most of those were relaxed by a learned potential and then loosely by DFT, which in a few left the potential's cell as it was.", "The energies of the metals with a U, and of O₂, F₂ and Cl₂, each have a shift that is fitted to measured formation enthalpies.", "A label such as Ca1 counts that element's sites, in the structure's order.", "The formation energy is relative to fcc Ca, Fe's fitted energy, diamond Si and O₂'s fitted energy.", "In our tests on oxides, the gap in r²SCAN with a U missed measured ones by 0.5 eV on average, and was about as often too wide as too narrow.", "r²SCAN+U can choose the wrong magnetic order, or give one to a crystal that really has none."], "caution": "Some of these results are doubtful; see the notes after them.", "structure": {"cell": {"a": 7.102, "b": 7.669, "c": 7.722, "alpha": 78.8, "beta": 63.49, "gamma": 75.67}, "sites": [["Ca", "1a", 0, 0, 0], ["Ca", "2i", 0.0664, 0.306, 0.2536], ["Fe", "1d", 0.5, 0, 0], ["Fe", "2i", 0.4425, 0.7116, 0.755], ["Si", "2i", 0.1964, 0.6765, 0.2351], ["Si", "2i", 0.2532, 0.3287, 0.7737], ["Si", "2i", 0.3094, 0.8939, 0.4541], ["O", "2i", 0.047, 0.3252, 0.7317], ["O", "2i", 0.1606, 0.7775, 0.4207], ["O", "2i", 0.2011, 0.9055, 0.6859], ["O", "2i", 0.2343, 0.5323, 0.8047], ["O", "2i", 0.2411, 0.1849, 0.961], ["O", "2i", 0.3045, 0.4687, 0.2479], ["O", "2i", 0.3051, 0.8038, 0.0389], ["O", "2i", 0.342, 0.0716, 0.3028], ["O", "2i", 0.4636, 0.2507, 0.583]], "relaxed_in": "r²SCAN+U (U = 2.5 eV on Fe)", "before_relaxation": {"source": "a calculated one from the Open Quantum Materials Database", "space_group": "P-1", "cell": {"a": 7.087, "b": 7.63, "c": 7.705, "alpha": 79.03, "beta": 63.2, "gamma": 75.95}, "sites": [["Ca", "1a", 0, 0, 0], ["Ca", "2i", 0.066, 0.3086, 0.252], ["Fe", "1d", 0.5, 0, 0], ["Fe", "2i", 0.4444, 0.7148, 0.7529], ["Si", "2i", 0.1962, 0.677, 0.2359], ["Si", "2i", 0.2553, 0.3302, 0.7732], ["Si", "2i", 0.3072, 0.8977, 0.4563], ["O", "2i", 0.0479, 0.329, 0.7303], ["O", "2i", 0.1553, 0.7813, 0.4235], ["O", "2i", 0.1959, 0.9097, 0.6897], ["O", "2i", 0.2352, 0.5356, 0.8072], ["O", "2i", 0.2418, 0.1849, 0.9615], ["O", "2i", 0.3047, 0.4682, 0.2503], ["O", "2i", 0.3059, 0.8057, 0.0382], ["O", "2i", 0.344, 0.0761, 0.3027], ["O", "2i", 0.466, 0.2507, 0.579]]}}, "values": {"formation_energy_eV_per_atom": -2.921, "energy_above_hull_meV_per_atom": 8, "band_gap_eV": 3.06, "gap_is_direct": false, "least_direct_gap_eV": 3.18, "density_g_per_cm3": 3.41, "volume_Å3_per_atom": 12.1, "magnetic_order": "ferromagnetic", "kind_of_order_is_decided_in_this_method": false, "net_moment_μB_per_formula_unit": 4.0, "dimensions_of_bonding": 3, "is_polar": false, "nearest_neighbours_Å": {"Si–O": 1.59, "Fe–O": 1.97, "Ca–O": 2.29}, "neighbours": {"Ca1": "8 O (6 at 2.35 to 2.42 and 2 at 2.90 Å)", "Ca2": "7 O at 2.29 to 2.75 Å", "Fe1 and Fe2": "6 O at 1.97 to 2.38 Å [FeO₆ octahedron, uneven bonds, angles 69 to 103°]", "Si1, Si2 and Si3": "4 O at 1.59 to 1.67 Å [SiO₄ tetrahedron, angles 103 to 122°]", "O1": "2 Si at 1.63 and 1.64 Å (162° apart) and 2 Ca at 2.75 and 2.90 Å", "O2": "2 Si at 1.65 and 1.67 Å (133° apart) and 1 Ca at 2.37 Å", "O3 and O5": "1 Si at 1.61 to 1.62 Å, 1 Fe at 2.13 to 2.16 Å and 2 Ca at 2.29 to 2.63 Å", "O4 and O6": "1 Si at 1.59 Å, 1 Fe at 1.97 to 2.13 Å and 1 Ca at 2.32 to 2.37 Å", "O7 and O8": "1 Si at 1.60 to 1.61 Å, 2 Fe at 2.15 to 2.38 Å and 1 Ca at 2.42 Å", "O9": "2 Si at 1.64 and 1.65 Å (136° apart) and 1 Fe at 2.36 Å"}, "shortest_distances_of_other_pairs_Å": {"Fe–Si": 2.88, "Si–Si": 3.04, "Ca–Si": 3.14, "Ca–Fe": 3.35, "Fe–Fe": 3.38, "Ca–Ca": 3.57}, "lowest_mixture_of_other_formulas": [{"formula": "CaSiO3", "space_group": "P-1", "share_of_atoms": 0.5, "formation_energy_eV_per_atom": -3.365, "structure_is_from": "the Materials Project"}, {"formula": "Fe2SiO4", "space_group": "Pnma", "share_of_atoms": 0.35, "formation_energy_eV_per_atom": -2.203, "structure_is_from": "the Materials Project"}, {"formula": "SiO2", "space_group": "P3_221", "share_of_atoms": 0.15, "formation_energy_eV_per_atom": -3.12, "structure_is_from": "the Materials Project"}], "energy_above_that_mixture_meV_per_atom": 0}, "measured": ["Measured on CaFe(SiO3)2 (hedenbergite (monoclinic pyroxene), C2/c): density 3.55 g/cm³.", "Measured on CaFe(SiO3)2 (hedenbergite, C2/c): density 3.53 g/cm³.", "Measured on CaFeSi2O6 (hedenbergite, C2/c): density 3.657 g/cm³ (single crystal, 298 K).", "Measured on CaFeSi2O6 (hedenbergite, C2/c): formation enthalpy -2838.8 kJ/mol (298 K).", "Measured on CaFe(SiO3)2 (hedenbergite, C2/c): formation enthalpy -2844.2 kJ/mol (298 K).", "Measured on CaFe(SiO3)2 (hedenbergite, C2/c): formation enthalpy -2838.8 kJ/mol (298.15 K).", "Measured on CaFeSi2O6 (C2/c): volume 11.27 Å³/atom (298 K, diffraction).", "Measured on CaFeSi2O6 (C2/c): volume 11.25 Å³/atom (diffraction).", "Measured on CaFeSi2O6 (C2/c): volume 11.35 Å³/atom (diffraction)."], "notes_on_the_results": {"notes": ["Another state ties with parallel spins, which are shown by convention.", "Through its 8 O, Ca1 shares edges with 2 Ca, 4 Fe and 4 Si, and corners with 2 Ca and 2 Si. Through its 7 O, Ca2 shares edges with 1 Ca, 3 Fe and 3 Si, and corners with 1 Ca and 3 Si. Through its 6 O, Fe1 shares edges with 4 Ca and 2 Fe, and corners with 6 Si. Through its 6 O, Fe2 shares edges with 3 Ca, 1 Fe and 1 Si, and corners with 5 Si. Through their 4 O, Si1 and Si2 each share edges with 2 Ca, and corners with 1 Ca, 3 Fe and 2 Si (Si–O–Si 133 to 162°). Through its 4 O, Si3 shares edges with 1 Ca and 1 Fe, and corners with 2 Ca, 2 Fe and 2 Si (Si–O–Si 133 to 136°).", "The crystal lies 8 meV per atom above another structure of this formula, a measured one (COD 9010072) in space group C2/c. That structure has a formation energy of −2.930 eV per atom and 11.3 Å³ per atom, and is listed with 20 atoms in its primitive cell. On its own mesh of k-points, that structure's gap is 3.0 eV in r²SCAN+U (a full calculation may find another magnetic order, and a gap that differs by about 1 eV).", "The magnetic order is undecided, since the lowest states are too close to rank with confidence.", "The gap depends on the order: in r²SCAN+U and on the same k-points, another state, with opposed spins and no net moment, has a gap that is 0.08 eV wider.", "Occupations of the d shells' natural orbitals, out of 1 for each spin, with U = 2.5 eV on Fe: Fe1, majority 1.00 × 4, 0.99 and minority 0.98, 0.10, 0.08, 0.03 × 2; Fe2, majority 1.00 × 4, 0.99 and minority 0.99, 0.11, 0.06, 0.04, 0.03.", "The electrons with a U may settle in several states, and this is the lowest that a search found in this cell.", "The band gap runs from the top of the valence bands at the zone-boundary point k = (0, 0.5, 0) in the minority spin to the bottom of the conduction bands at Γ in the other. The least direct gap within one spin lies at Γ. Here k is in the reciprocal axes of the conventional cell."]}, "run_times": {"relaxation_and_ground_state": ["The learned potential PET-OMat, first guess at the structure, which DFT may not use (30 atoms): 10 s on 4 vCPUs (Intel Xeon).", "r²SCAN+U single point, 34 runs: from 9 s (30 atoms, 36 k-points, light settings) to 1.9 min (60 atoms, 60 k-points, spin-polarised) on 16 vCPUs, summing to 16 min.", "r²SCAN+U search for the lowest filling of the orbitals, 2 runs (30 atoms, 8 k-points, spin-polarised, light settings): 41 s to 3.8 min each on 4 vCPUs (AMD EPYC).", "r²SCAN+U relaxation (30 atoms, 36 k-points, spin-polarised, 6 steps): 35 s on 16 vCPUs (AMD EPYC).", "r²SCAN+U single point with band energies, 2 runs (30 atoms, 120 k-points, spin-polarised): 60 s (bands at 30 k-points) and 71 s (bands at 140 k-points) on 16 vCPUs (AMD EPYC).", "Together these used 5.4 vCPU-hours."]}}